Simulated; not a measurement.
{"formula": "Pd7AuAs2", "space_group": "I4/mmm", "property": "plasma frequency and Fermi velocity", "method": {"name": "r²SCAN", "program": "The DFT code and BoltzTraP2 26.3.1", "known_error": "In our tests on 28 metals, its plasma frequencies missed the measured ones by 13% in the median and were mostly too high, most of all in the magnets Fe and FeSn, at 1.7 and 2.6 times the measured."}, "notes": ["BoltzTraP2 interpolated the bands from 2044 irreducible k-points. The sums over the Fermi surface are at 300 K, without spin–orbit coupling. The plasma frequency is Drude's, unscreened. All electrons are taken to have one mean free path λ, which isn't calculated. Correlations that make electrons heavier are left out."], "structure": {"cell": {"a": 4.024, "c": 20.051}, "sites": [["Pd", "2a", 0, 0, 0], ["Pd", "4d", 0, 0.5, 0.25], ["Pd", "8g", 0, 0.5, 0.1004], ["Au", "2b", 0, 0, 0.5], ["As", "4e", 0, 0, 0.1711]], "relaxed_in": "r²SCAN", "starting_structure": "a calculated one from the Alexandria database"}, "values": {"plasma_frequency_eV": 4.64, "rms_fermi_velocity_1e5_m_per_s": 5.11, "resistivity_times_mean_free_path_1e-16_ohm_m2": 13.8, "lowest_plasma_frequency_eV": 4.43, "highest_plasma_frequency_eV": 5.02, "resistivity_times_mean_free_path_along_best_axis_1e-16_ohm_m2": 12.3, "resistivity_times_mean_free_path_along_worst_axis_1e-16_ohm_m2": 14.8}, "ground_state": {"method": "r²SCAN", "program": "dft", "energy_above_hull_meV_per_atom": 30, "magnetic_order": "none"}, "notes_on_the_results": {"notes": ["The plasma frequency is 4.43 eV in the ab plane and 5.02 along c, with a root mean square of 4.64. On their own k-mesh, these sums have 0.51 states per eV and atom at the Fermi level.", "The resistivity times λ is 14.8 × 10⁻¹⁶ Ω m² in the ab plane and 12.3 along c, with a harmonic mean of 13.8."]}, "run_times": {"this_property": ["r²SCAN single point with band energies (10 atoms, 288 k-points, bands at 60 k-points): 21 s on 4 vCPUs (AMD EPYC).", "r²SCAN single point with band energies, 9 runs (10 atoms, 288 k-points): from 10 s (bands at 157 k-points) to 34 s (bands at 1,022 k-points) on 16 vCPUs (AMD EPYC), summing to 3.2 min.", "BoltzTraP2, band interpolation and Boltzmann transport, 5 runs (10 atoms, 6 bands): from 8 s (60 irreducible k-points) to 32 s (2,044 irreducible k-points) on 4 vCPUs (AMD EPYC), summing to 71 s.", "Together these used 57 vCPU-minutes."]}}